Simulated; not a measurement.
{"series": "A metal's adatom takes a ligand from the terrace and desorbs (the metal and its face: Ru on Ru(0001); the element that it takes: F; the atoms of that element that it already has: 0; its other ligands, which are O atoms: 1)", "what_changes": "the atoms of that element on the cell's terrace", "about": "These values are gathered from the members' own records, and the series may have further members that aren't given here. A pair of members is compared in the methods that have both. The methods disagree on it if two put it in opposite orders, each by more than any stated margin, and it's otherwise too close to tell if one is within that margin. Signs are counted likewise. A percentage is null where the mean size is within the margin. Agreement between methods doesn't show that they're right.", "quantities": [{"quantity": "the barrier to the ligand's uptake, from the lowest earlier minimum, in eV", "methods_and_checks": ["Plane-wave PAW DFT on slabs in the DFT code, with no zero-point terms. A learned potential proposed the structures, r²SCAN+rVV10 converged them, and any other method is a single point on those. This sort of step hasn't been checked against measurements. In a related check of 14 measured bonds of H, O, Cl and I atoms to metals, r²SCAN+rVV10 overbound by a mean 12% (28% in the four with a halogen), where RPBE erred by 5%. RPBE has no dispersion term, so can put a state that dispersion binds, as it does a large adsorbed molecule, far too high. The methods' agreement is therefore also counted without it. Each member's path starts from just one arrangement. So a difference of several tenths of an eV, or as much as a barrier itself, may only reflect the side from which the ligand comes, or a missed path."], "members": [{"member": "1", "note": "Its own record lists a doubt. The barrier's saddle is that of the approach across the terrace, with the new bond's atoms still 3.0 Å apart.", "r²SCAN+rVV10": 0.35, "rev-vdW-DF2": 0.3, "RPBE": 0.23}, {"member": "4", "note": "Its own record lists a doubt. Its saddle is very loose, or another motion's. At the barrier's saddle another adsorbed F moves most. The new bond forms over another saddle than the barrier's, which r²SCAN+rVV10 puts at +0.20 eV from the surface before the step.", "r²SCAN+rVV10": 0.25, "rev-vdW-DF2": 0.27, "RPBE": 0.26}, {"member": "9", "note": "Its own record lists a doubt. It counts from a form of the surface 0.21 eV below the prepared one. The barrier counts from before a move of 4.4 Å to the path's start, whose own saddle wasn't located.", "r²SCAN+rVV10": 0.02, "rev-vdW-DF2": 0.03, "RPBE": 0.0}], "agreement": {"margin": 0.03, "all methods but RPBE": {"on_each_member's_sign": {"agree": 2, "disagree": 0, "too_close_to_tell": 1}, "on_each_pair's_order": {"agree": 2, "disagree": 0, "too_close_to_tell": 1}}, "all methods": {"on_each_member's_sign": {"agree": 2, "disagree": 0, "too_close_to_tell": 1}, "on_each_pair's_order": {"agree": 2, "disagree": 0, "too_close_to_tell": 1}}, "rev-vdW-DF2 against r²SCAN+rVV10": {"on_each_member's_sign": {"agree": 2, "disagree": 0, "too_close_to_tell": 1}, "on_each_pair's_order": {"agree": 2, "disagree": 0, "too_close_to_tell": 1}, "mean_difference": -0.00667, "mean_absolute_difference_as_percent_of_the_mean_size": 12.9, "mean_absolute_difference_in_changes_between_members_as_percent_of_their_mean_size": 21.2}, "RPBE against r²SCAN+rVV10": {"on_each_member's_sign": {"agree": 2, "disagree": 0, "too_close_to_tell": 1}, "on_each_pair's_order": {"agree": 2, "disagree": 0, "too_close_to_tell": 1}, "mean_difference": -0.0433, "mean_absolute_difference_as_percent_of_the_mean_size": 24.2, "mean_absolute_difference_in_changes_between_members_as_percent_of_their_mean_size": 39.4}}}, {"quantity": "the reaction energy of the ligand's uptake, to the lowest adsorbed product found, in eV", "methods_and_checks": ["Plane-wave PAW DFT on slabs in the DFT code, with no zero-point terms. A learned potential proposed the structures, r²SCAN+rVV10 converged them, and any other method is a single point on those. This sort of step hasn't been checked against measurements. In a related check of 14 measured bonds of H, O, Cl and I atoms to metals, r²SCAN+rVV10 overbound by a mean 12% (28% in the four with a halogen), where RPBE erred by 5%. RPBE has no dispersion term, so can put a state that dispersion binds, as it does a large adsorbed molecule, far too high. The methods' agreement is therefore also counted without it."], "members": [{"member": "1", "note": "Its own record lists a doubt.", "r²SCAN+rVV10": -0.43}, {"member": "4", "note": "Its own record lists a doubt.", "r²SCAN+rVV10": -0.57, "rev-vdW-DF2": -0.57, "RPBE": -0.58}, {"member": "9", "note": "Its own record lists a doubt. It counts from a form of the surface 0.21 eV below the prepared one.", "r²SCAN+rVV10": -1.08, "rev-vdW-DF2": -1.14, "RPBE": -1.32}]}, {"quantity": "the desorption energy of the lowest adsorbed product found, in eV", "methods_and_checks": ["Plane-wave PAW DFT on slabs in the DFT code, with no zero-point terms. A learned potential proposed the structures, r²SCAN+rVV10 converged them, and any other method is a single point on those. This sort of step hasn't been checked against measurements. In a related check of 14 measured bonds of H, O, Cl and I atoms to metals, r²SCAN+rVV10 overbound by a mean 12% (28% in the four with a halogen), where RPBE erred by 5%. RPBE has no dispersion term, so can put a state that dispersion binds, as it does a large adsorbed molecule, far too high. The methods' agreement is therefore also counted without it."], "members": [{"member": "1", "note": "Its own record lists a doubt.", "r²SCAN+rVV10": 5.22, "rev-vdW-DF2": 5.11, "RPBE": 3.8}, {"member": "4", "note": "Its own record lists a doubt.", "r²SCAN+rVV10": 5.2, "rev-vdW-DF2": 5.11, "RPBE": 3.76}, {"member": "9", "note": "Its own record lists a doubt.", "r²SCAN+rVV10": 4.57, "rev-vdW-DF2": 4.52, "RPBE": 3.2}], "agreement": {"margin": 0.03, "all methods but RPBE": {"on_each_member's_sign": {"agree": 3, "disagree": 0}, "on_each_pair's_order": {"agree": 2, "disagree": 0, "too_close_to_tell": 1}}, "all methods": {"on_each_member's_sign": {"agree": 3, "disagree": 0}, "on_each_pair's_order": {"agree": 2, "disagree": 0, "too_close_to_tell": 1}}, "rev-vdW-DF2 against r²SCAN+rVV10": {"on_each_member's_sign": {"agree": 3, "disagree": 0}, "on_each_pair's_order": {"agree": 2, "disagree": 0, "too_close_to_tell": 1}, "mean_difference": -0.0833, "mean_absolute_difference_as_percent_of_the_mean_size": 1.7, "mean_absolute_difference_in_changes_between_members_as_percent_of_their_mean_size": 9.2}, "RPBE against r²SCAN+rVV10": {"on_each_member's_sign": {"agree": 3, "disagree": 0}, "on_each_pair's_order": {"agree": 2, "disagree": 0, "too_close_to_tell": 1}, "mean_difference": -1.41, "mean_absolute_difference_as_percent_of_the_mean_size": 28.2, "mean_absolute_difference_in_changes_between_members_as_percent_of_their_mean_size": 10.8}}}, {"quantity": "the reaction energy, to the product in the gas, in eV", "methods_and_checks": ["Plane-wave PAW DFT on slabs in the DFT code, with no zero-point terms. A learned potential proposed the structures, r²SCAN+rVV10 converged them, and any other method is a single point on those. This sort of step hasn't been checked against measurements. In a related check of 14 measured bonds of H, O, Cl and I atoms to metals, r²SCAN+rVV10 overbound by a mean 12% (28% in the four with a halogen), where RPBE erred by 5%. RPBE has no dispersion term, so can put a state that dispersion binds, as it does a large adsorbed molecule, far too high. The methods' agreement is therefore also counted without it."], "members": [{"member": "1", "note": "Its own record lists a doubt.", "r²SCAN+rVV10": 4.79, "rev-vdW-DF2": 4.65, "RPBE": 3.29}, {"member": "4", "note": "Its own record lists a doubt.", "r²SCAN+rVV10": 4.63, "rev-vdW-DF2": 4.53, "RPBE": 3.17}, {"member": "9", "note": "Its own record lists a doubt. It counts from a form of the surface 0.21 eV below the prepared one.", "r²SCAN+rVV10": 3.48, "rev-vdW-DF2": 3.39, "RPBE": 1.88}], "agreement": {"margin": 0.03, "all methods but RPBE": {"on_each_member's_sign": {"agree": 3, "disagree": 0}, "on_each_pair's_order": {"agree": 3, "disagree": 0}}, "all methods": {"on_each_member's_sign": {"agree": 3, "disagree": 0}, "on_each_pair's_order": {"agree": 3, "disagree": 0}}, "rev-vdW-DF2 against r²SCAN+rVV10": {"on_each_member's_sign": {"agree": 3, "disagree": 0}, "on_each_pair's_order": {"agree": 3, "disagree": 0}, "mean_difference": -0.11, "mean_absolute_difference_as_percent_of_the_mean_size": 2.6, "mean_absolute_difference_in_changes_between_members_as_percent_of_their_mean_size": 3.8}, "RPBE against r²SCAN+rVV10": {"on_each_member's_sign": {"agree": 3, "disagree": 0}, "on_each_pair's_order": {"agree": 3, "disagree": 0}, "mean_difference": -1.52, "mean_absolute_difference_as_percent_of_the_mean_size": 35.3, "mean_absolute_difference_in_changes_between_members_as_percent_of_their_mean_size": 10.7}}}]}